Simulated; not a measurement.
{"formula": "BaZnSiO4", "space_group": "P6_3", "property": "Seebeck coefficient against doping and temperature", "of": {"carriers": "holes"}, "method": {"name": "Boltzmann equation at a constant relaxation time, on HSE06's bands with spin–orbit coupling, as our own script fitted them to its levels and r²SCAN's", "program": "The DFT code and BoltzTraP2 26.3.1", "known_error": "In our only tests with gaps over 1 eV in r²SCAN, on three oxides and TiCoSb, whose gaps reach 2.2 eV, it fell short of all 14 measured coefficients, typically by a third."}, "notes": ["BoltzTraP2 interpolated the bands from 18 k-points that symmetry leaves distinct, and misses further points near the edges by about 4 meV.", "Each mass is that of one parabolic band with as many holes and the same conductivity or Seebeck coefficient.", "The values without an axis are for grains of all orientations side by side.", "While one sign of carrier conducts, the coefficient depends on how the relaxation time changes with energy, and not on its length. The second set of values has scattering in proportion to the density of states, which in doped crystals missed measurements by more, nearly always falling short, and sometimes had the wrong sign.", "Doping only moves the Fermi level in the static crystal's bands, which is crude at 10²¹ per cm³. Phonon drag and polarons are left out, and whether the crystal can be so doped or so heated isn't calculated.", "The remaining notes are on the crystal's structure and ground state.", "The gap in r²SCAN is typically 20 to 30% too narrow, by our tests."], "caution": "Some of these results are doubtful; see the notes after them.", "values": {"net_doping_per_cm3": [1e+18, 1e+19, 1e+20, 1e+21], "seebeck_coefficient_microvolt_per_K": {"300 K": [746, 547, 350, 160], "600 K": [829, 630, 432, 237], "900 K": [866, 668, 470, 272]}, "seebeck_coefficient_with_scattering_by_density_of_states_microvolt_per_K": {"300 K": [679, 481, 284, 104], "600 K": [784, 586, 388, 196], "900 K": [840, 642, 444, 249]}, "seebeck_coefficient_by_axis_microvolt_per_K": {"a": {"300 K": [745, 547, 349, 158], "600 K": [821, 623, 425, 228], "900 K": [858, 660, 461, 264]}, "c": {"300 K": [746, 548, 351, 162], "600 K": [834, 636, 438, 243], "900 K": [872, 674, 475, 278]}}, "conductivity_over_relaxation_time_1e18_per_ohm_m_s": {"300 K": [0.0021, 0.021, 0.21, 1.7], "600 K": [0.0011, 0.011, 0.11, 1.0], "900 K": [0.00082, 0.0082, 0.082, 0.78]}, "conductivity_over_relaxation_time_by_axis_1e18_per_ohm_m_s": {"a": {"300 K": [0.0014, 0.014, 0.14, 1.1], "600 K": [0.00073, 0.0073, 0.072, 0.66], "900 K": [0.0005, 0.005, 0.05, 0.47]}, "c": {"300 K": [0.0036, 0.036, 0.35, 2.9], "600 K": [0.002, 0.02, 0.2, 1.8], "900 K": [0.0015, 0.015, 0.14, 1.4]}}, "fermi_level_below_the_valence_band_top_eV": {"300 K": [-0.17, -0.11, -0.05, 0.01], "600 K": [-0.41, -0.29, -0.17, -0.05], "900 K": [-0.66, -0.48, -0.3, -0.12]}, "conductivity_mass_in_electron_masses": {"300 K": [13, 13, 13, 16], "600 K": [25, 25, 25, 27], "900 K": [34, 34, 35, 36]}, "seebeck_mass_in_electron_masses": {"300 K": [7.1, 7.1, 7.0, 6.7], "600 K": [6.7, 6.7, 6.7, 6.6], "900 K": [6.0, 6.0, 6.0, 5.8]}, "highest_power_factor_over_relaxation_time_1e10_W_per_m_K2_s": {"300 K": 4.5, "600 K": 5.9, "900 K": 5.7}, "doping_at_that_power_factor_per_cm3": {"300 K": 7e+20, "600 K": 1e+21, "900 K": 1e+21}, "seebeck_coefficient_at_that_power_factor_microvolt_per_K": {"300 K": 190, "600 K": 237, "900 K": 272}, "gap_of_these_bands_eV": 5.46}, "structure": {"cell": {"a": 9.097, "c": 8.727}, "sites": [["Ba", "2a", 0, 0, 0], ["Ba", "2b", "1/3", "2/3", 0.0291], ["Ba", "2b", "1/3", "2/3", 0.5301], ["Zn", "6c", 0.0107, 0.3299, 0.2171], ["Si", "6c", 0.0119, 0.3399, 0.8185], ["O", "6c", 0.0657, 0.3486, 0.9979], ["O", "6c", 0.0882, 0.2344, 0.7297], ["O", "6c", 0.0957, 0.5349, 0.757], ["O", "6c", 0.1945, 0.7616, 0.3009]], "relaxed_in": "r²SCAN", "starting_structure": "a calculated one from the Materials Project"}, "ground_state": {"method": "r²SCAN", "program": "dft", "energy_above_hull_meV_per_atom": 10, "magnetic_order": "none"}, "notes_on_the_results": {"notes": ["The holes are so heavy that they may hop rather than move in bands, which the calculation assumes.", "The bands are r²SCAN's, corrected by a fit to HSE06's own levels at 20 k-points. Near the edges the fit misses a point that is left out of it by about 3 meV, on average.", "The bands have a gap of 5.46 eV, against a gap of 4.28 eV in r²SCAN with spin–orbit coupling.", "Within 0.3 eV of their top, the valence bands have maxima at a point near k = (0, 0, 0.21) (2 valleys), at L (3 valleys, in one spin–orbit branch, 0.04 eV lower), at L (one valley, in one spin–orbit branch, 0.05 eV lower), at Γ (one valley, shared by 2 bands, 0.07 eV lower) and further off at other points. Here k is in the reciprocal axes of the conventional cell. Near the valence band's top the fit misses one of HSE06's own levels by 33 meV, so a valley there may be only the fit's, and the holes' masses and coefficients may be well off. Valleys with a barrier of under 15 meV between them count as one. Where the coupling parts the spins, a valley that is named for a point may lie beside it.", "The highest power factor is sought among the dopings of 10¹⁷ to 10²¹ per cm³ that give the coefficient the carriers' own sign, and leave the Fermi level within 0.5 eV of the gap. At 600 and 900 K it is still rising at one of those limits."]}, "run_times": {"this_property": ["r²SCAN+SOC single point with band energies, 4 runs (42 atoms, 3×3×3 k-mesh): from 26 s (bands at 4 k-points) to 96 s (bands at 30 k-points) on 16 vCPUs (AMD EPYC), summing to 3.6 min.", "Gaussian-process model of a hybrid's correction to the bands, 3 runs: 1 s each on 4 vCPUs (AMD EPYC), summing to 3 s.", "HSE06+SOC single point with band energies, 3 runs (42 atoms, 2×2×2 k-mesh, light settings): from 3.6 min to 8.3 min (both of those: bands at 5 k-points) on 32 vCPUs, summing to 19 min.", "BoltzTraP2, band interpolation and Boltzmann transport (42 atoms, 58 bands, 18 irreducible k-points): 7 s on 4 vCPUs (AMD EPYC).", "BoltzTraP2, band interpolation and search for valleys (42 atoms, 58 bands, 18 irreducible k-points): 3 s on 4 vCPUs (AMD EPYC).", "Together these used 11 vCPU-hours."]}}